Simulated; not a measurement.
{"formula": "Ba4AuBi2As2", "space_group": "C2/m", "property": "plasma frequency and Fermi velocity", "method": {"name": "r²SCAN+rVV10", "program": "The DFT code and BoltzTraP2 26.3.1", "known_error": "In our tests on 28 metals, its plasma frequencies missed the measured ones by 13% in the median and were mostly too high, most of all in the magnets Fe and FeSn, at 1.7 and 2.6 times the measured."}, "notes": ["BoltzTraP2 interpolated the bands from 1376 irreducible k-points. The sums over the Fermi surface are at 300 K, without spin–orbit coupling. The plasma frequency is Drude's, unscreened. All electrons are taken to have one mean free path λ, which isn't calculated. Correlations that make electrons heavier are left out."], "caution": "Some of these results are doubtful; see the notes after them.", "values": {"plasma_frequency_eV": 1.73, "rms_fermi_velocity_1e5_m_per_s": 6.75, "resistivity_times_mean_free_path_1e-16_ohm_m2": 112, "lowest_plasma_frequency_eV": 0.22, "highest_plasma_frequency_eV": 2.95, "resistivity_times_mean_free_path_along_best_axis_1e-16_ohm_m2": 38.7, "resistivity_times_mean_free_path_along_worst_axis_1e-16_ohm_m2": null}, "structure": {"cell": {"a": 13.019, "b": 9.099, "c": 5.36, "beta": 94.6}, "sites": [["Ba", "8j", 0.1414, 0.2359, 0.732], ["Au", "2a", 0, 0, 0], ["Bi", "4i", 0.4336, 0, 0.7562], ["As", "4i", 0.172, 0, 0.2421]], "relaxed_in": "r²SCAN+rVV10", "starting_structure": "a calculated one from the Alexandria database"}, "ground_state": {"method": "r²SCAN+rVV10", "program": "dft", "energy_above_hull_meV_per_atom": 103, "magnetic_order": "none"}, "notes_on_the_results": {"notes": ["The plasma frequency is 2.95 eV along c, 0.47 normal to the bc plane and 0.22 along b, with a root mean square of 1.73. On their own k-mesh, these sums have 0.088 states per eV and atom at the Fermi level.", "The resistivity times λ is 38.7 × 10⁻¹⁶ Ω m² along c, 1300 normal to the bc plane and 5500 along b, with a harmonic mean of 112. A product of over 999 isn't given as a value, since it is only rough, and the k-mesh's noise can make it far too low.", "Its free electrons move almost only along one direction. Such a metal often opens a gap by a Peierls distortion, which needs a larger cell or less symmetry than the relaxation allows."]}, "run_times": {"this_property": ["r²SCAN+rVV10 single point with band energies, 7 runs (9 atoms, 150 k-points): from 12 s (bands at 70 k-points) to 39 s (bands at 1,376 k-points) on 16 vCPUs, summing to 2.9 min.", "BoltzTraP2, band interpolation and Boltzmann transport, 4 runs (9 atoms): from 2 s (1 band, 70 irreducible k-points) to 7 s (2 bands, 1,376 irreducible k-points) on 4 vCPUs (AMD EPYC), summing to 13 s.", "Together these used 47 vCPU-minutes."]}}